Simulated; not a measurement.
{"formula": "BaTaO2N", "space_group": "P4/mmm", "property": "Seebeck coefficient against doping and temperature", "of": {"carriers": "electrons"}, "method": {"name": "Boltzmann equation at a constant relaxation time, on HSE06's bands with spin–orbit coupling, as our own script fitted them to its levels and r²SCAN's", "program": "The DFT code and BoltzTraP2 26.3.1", "known_error": "In our tests on 16 doped crystals with gaps under 1 eV in r²SCAN, it missed 66 measured coefficients by 20 μV/K in the median, and nine in ten by under 70."}, "notes": ["BoltzTraP2 interpolated the bands from 268 k-points that symmetry leaves distinct, and misses further points near the edges by about 1 meV.", "Each mass is that of one parabolic band with as many electrons and the same conductivity or Seebeck coefficient.", "The values without an axis are for grains of all orientations side by side.", "While one sign of carrier conducts, the coefficient depends on how the relaxation time changes with energy, and not on its length. The second set of values has scattering in proportion to the density of states, which in doped crystals missed measurements by more, nearly always falling short, and sometimes had the wrong sign.", "Doping only moves the Fermi level in the static crystal's bands, which is crude at 10²¹ per cm³. Phonon drag and polarons are left out, and whether the crystal can be so doped or so heated isn't calculated."], "values": {"net_doping_per_cm3": [1e+18, 1e+19, 1e+20, 1e+21], "seebeck_coefficient_microvolt_per_K": {"300 K": [-413, -234, -108, -41], "600 K": [-554, -360, -191, -77], "900 K": [-633, -436, -251, -108]}, "seebeck_coefficient_with_scattering_by_density_of_states_microvolt_per_K": {"300 K": [-311, -137, -50, -13], "600 K": [-440, -250, -105, -35], "900 K": [-521, -326, -156, -58]}, "seebeck_coefficient_by_axis_microvolt_per_K": {"a": {"300 K": [-405, -225, -106, -40], "600 K": [-548, -355, -188, -76], "900 K": [-629, -433, -249, -106]}, "c": {"300 K": [-433, -252, -113, -42], "600 K": [-566, -371, -195, -80], "900 K": [-640, -443, -256, -111]}}, "conductivity_over_relaxation_time_1e18_per_ohm_m_s": {"300 K": [0.072, 0.71, 6.7, 63], "600 K": [0.068, 0.68, 6.6, 62], "900 K": [0.066, 0.66, 6.5, 61]}, "conductivity_over_relaxation_time_by_axis_1e18_per_ohm_m_s": {"a": {"300 K": [0.076, 0.73, 6.4, 60], "600 K": [0.067, 0.66, 6.4, 59], "900 K": [0.064, 0.63, 6.2, 58]}, "c": {"300 K": [0.065, 0.66, 7.2, 69], "600 K": [0.07, 0.7, 7.2, 69], "900 K": [0.071, 0.71, 7.1, 69]}}, "undoped_seebeck_coefficient_microvolt_per_K": {"900 K": -173}, "undoped_seebeck_coefficient_with_scattering_by_density_of_states_microvolt_per_K": {"900 K": -500}, "undoped_seebeck_coefficient_by_axis_microvolt_per_K": {"a": {"900 K": -486}, "c": {"900 K": 158}}, "undoped_conductivity_over_relaxation_time_1e18_per_ohm_m_s": {"900 K": 0.0013}, "undoped_conductivity_over_relaxation_time_by_axis_1e18_per_ohm_m_s": {"a": {"900 K": 0.001}, "c": {"900 K": 0.0019}}, "undoped_carriers_of_each_sign_per_cm3": {"900 K": 1.2e+16}, "fermi_level_above_the_conduction_band_bottom_eV": {"300 K": [-0.05, 0.02, 0.13, 0.39], "600 K": [-0.17, -0.05, 0.1, 0.38], "900 K": [-0.33, -0.15, 0.05, 0.36]}, "conductivity_mass_in_electron_masses": {"300 K": [0.39, 0.4, 0.42, 0.45], "600 K": [0.41, 0.42, 0.42, 0.45], "900 K": [0.43, 0.43, 0.43, 0.46]}, "seebeck_mass_in_electron_masses": {"300 K": [0.54, 0.59, 0.85, 1.4], "600 K": [0.8, 0.82, 0.95, 1.3], "900 K": [0.98, 0.99, 1.1, 1.3]}, "highest_power_factor_over_relaxation_time_1e10_W_per_m_K2_s": {"300 K": 11, "600 K": 37, "900 K": 72}, "doping_at_that_power_factor_per_cm3": {"300 K": 1e+21, "600 K": 1e+21, "900 K": 1e+21}, "seebeck_coefficient_at_that_power_factor_microvolt_per_K": {"300 K": -41, "600 K": -77, "900 K": -108}, "with_a_coefficient_of_at_least_100_microvolt_per_K": {"highest_power_factor_over_relaxation_time_1e10_W_per_m_K2_s": {"300 K": 8.2, "600 K": 35}, "doping_at_that_power_factor_per_cm3": {"300 K": 1e+20, "600 K": 5e+20}, "seebeck_coefficient_at_that_power_factor_microvolt_per_K": {"300 K": -101, "600 K": -101}}, "gap_of_these_bands_eV": 1.43}, "structure": {"cell": {"a": 4.101, "c": 4.104}, "sites": [["Ba", "1a", 0, 0, 0], ["Ta", "1d", 0.5, 0.5, 0.5], ["O", "2e", 0, 0.5, 0.5], ["N", "1c", 0.5, 0.5, 0]], "relaxed_in": "r²SCAN", "starting_structure": "a calculated one from the Materials Project"}, "ground_state": {"method": "r²SCAN", "program": "dft", "energy_above_hull_meV_per_atom": 76, "magnetic_order": "none"}, "notes_on_the_results": {"notes": ["The bands are r²SCAN's, corrected by a fit to HSE06's own levels at 66 k-points. Near the edges the fit misses a point that is left out of it by about 6 meV, on average.", "The bands have a gap of 1.43 eV, against a gap of 0.63 eV in r²SCAN with spin–orbit coupling.", "Within 0.3 eV of their bottom, the conduction bands have minima at Γ (one valley) and at Γ (one valley, 0.05 eV higher).", "The undoped values hang on the gap, and the coefficient above all on the assumption that electrons and holes have the same relaxation time. At 900 K they hold only for a perfect crystal, since a real one's defects can outnumber so few carriers. At 300 and 600 K the gap is too wide for the sums to give them.", "The highest power factor is sought among the dopings of 10¹⁷ to 10²¹ per cm³ that give the coefficient the carriers' own sign, and leave the Fermi level within 0.5 eV of the gap. At 300, 600 and 900 K it is still rising at one of those limits. At 300 and 600 K its coefficient is under 100 μV/K in size, so the carriers' own conduction of heat would leave a poor thermoelectric.", "The remaining notes are on the crystal's structure and ground state.", "The crystal lies 76 meV per atom above another structure of this formula, one from our own calculations in space group P3_121.", "At its size, the gap in r²SCAN is typically 20 to 40% too narrow, by our tests, and can be under half the real one."]}, "run_times": {"this_property": ["r²SCAN+SOC single point with band energies, 4 runs (5 atoms, 250 k-points): from 13 s (bands at 21 k-points) to 28 s (bands at 70 k-points) on 4 vCPUs (Intel Xeon), summing to 74 s.", "r²SCAN+SOC single point with band energies, 2 runs (5 atoms, 250 k-points): 5 s (bands at 86 k-points) and 7 s (bands at 115 k-points) on 16 vCPUs (AMD EPYC).", "Gaussian-process model of a hybrid's correction to the bands, 3 runs: 1 s each on 4 vCPUs (AMD EPYC), summing to 3 s.", "HSE06+SOC single point with band energies, 2 runs (5 atoms, 5×5×5 k-mesh, light settings): 15 s (bands at 28 k-points) and 18 s (bands at 20 k-points) on 16 vCPUs.", "BoltzTraP2, band interpolation and Boltzmann transport (5 atoms, 6 bands, 268 irreducible k-points): 23 s on 4 vCPUs (AMD EPYC).", "BoltzTraP2, band interpolation and search for valleys (5 atoms, 6 bands, 268 irreducible k-points): 23 s on 4 vCPUs (AMD EPYC).", "Together these used 20 vCPU-minutes."]}}